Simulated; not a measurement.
{"formula": "Ca3Mg2Fe(CO3)6", "space_group": "P-1", "property": "Bader charges", "method": {"name": "r²SCAN+U (U = 2.5 eV on Fe), with Bader's analysis of the density", "program": "our DFT code", "known_error": "In our tests on over 100 crystals, our DFT code's and VASP's mean charges of an element differed by 0.01 e in the median, and by about 0.3 e at most, in perchlorates, where our DFT code's match a calculation with all the electrons."}, "notes": ["A Bader charge is not an oxidation state: in a salt it's usually smaller, and in an alloy it also counts how the atoms share the space.", "Our own script averages the atoms' charges, and gives any maximum of the density on a bond between two like atoms of a non-metal or metalloid to those atoms.", "The remaining notes are on the crystal's structure and ground state.", "In our tests on oxides, the gap in r²SCAN with a U missed measured ones by 0.5 eV on average, and was about as often too wide as too narrow.", "r²SCAN+U can choose the wrong magnetic order, or give one to a crystal that really has none."], "structure": {"cell": {"a": 4.819, "b": 6.019, "c": 12.374, "alpha": 100.4, "beta": 89.61, "gamma": 113.69}, "sites": [["Ca", "1a", 0, 0, 0], ["Ca", "2i", 0.345, 0.6661, 0.6697], ["Mg", "2i", 0.3316, 0.6682, 0.166], ["Fe", "1b", 0, 0, 0.5], ["C", "2i", 0.0127, 0.0151, 0.7496], ["C", "2i", 0.3234, 0.6466, 0.9192], ["C", "2i", 0.3368, 0.6867, 0.4134], ["O", "2i", 0.0678, 0.9089, 0.6574], ["O", "2i", 0.0721, 0.691, 0.4225], ["O", "2i", 0.1254, 0.5664, 0.8367], ["O", "2i", 0.2113, 0.0989, 0.8322], ["O", "2i", 0.2457, 0.9711, 0.2393], ["O", "2i", 0.2648, 0.7439, 0.0129], ["O", "2i", 0.4063, 0.5995, 0.3198], ["O", "2i", 0.4155, 0.3617, 0.0932], ["O", "2i", 0.4756, 0.2383, 0.5014]], "relaxed_in": "r²SCAN+U (U = 2.5 eV on Fe)", "starting_structure": "a calculated one from the Materials Project"}, "values": {"mean_charges_e": {"Ca": 1.67, "Mg": 1.78, "Fe": 1.56, "C": 2.38, "O": -1.36}, "mean_basin_volumes_Å3": {"Ca": 11.9, "Mg": 4.7, "Fe": 9.6, "C": 3.0, "O": 13.9}}, "ground_state": {"method": "r²SCAN+U", "program": "our DFT code", "energy_above_hull_meV_per_atom": 0, "magnetic_order": "antiferromagnetic"}, "run_times": {"this_property": ["Our DFT code, r²SCAN+U single point with Bader charges (60 atoms, 72 k-points, spin-polarised): 2.9 min on 16 vCPUs (AMD EPYC)."]}}